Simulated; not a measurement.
{"step": "H2O* → OH* + H*", "face": "θ-CuAl₂(101)", "about": "Part of a network of reactions for the thermal atomic layer deposition of CuAl2 on itself. The slab was cut from the crystal at rev-vdW-DF2's lattice (a = 6.044, c = 4.870 Å), and is 6.3 Å thick, with its lowest 42% of atoms held and Al and Cu outermost. In rev-vdW-DF2 its surface energy is 20% above that of the lowest face that was tried, (001), at chemical potentials midway between those of the film's equilibria with its two neighbouring solids. In rev-vdW-DF2's tests of this slab with Cl, CO and an adatom, a finer k-mesh than the energies' moved an energy of adsorption by up to 0.03 eV (2.5%), a wider cell (where the site was the same) by 0.01 eV (1.1%), and more held layers by 0.11 eV (10.4%), where the percentages are of those energies' mean size. By rev-vdW-DF2's static energies this ending would take up more Al even at the film's Al-poor limit, so a lone fragment here binds to a face that would probably be partly covered. The film is taken to be this form of the crystal, though it may grow in another, or be amorphous.", "method": "Plane-wave PAW DFT in our DFT code. rev-vdW-DF2 made the structures and vibrations, from starts that learned potentials proposed, and r²SCAN+rVV10, optB88-vdW and RPBE are single points on those structures. optB88-vdW is close kin to rev-vdW-DF2, so their agreement shows little, and RPBE has no dispersion, so it binds large fragments too weakly. A star marks what is adsorbed. Each fragment is alone in its cell on a clean face, where a film that grows is crowded and rough. Energies are electronic, with no zero-point energy unless they say so. The slab is Al48Cu24, with its lowest 30 atoms held, in a cell of 1.41 nm² by 22.5 Å, with a dipole correction. Its k-mesh is 2×2 shifted for structures and 3×3 shifted for energies, which are extrapolated from a Gaussian smearing of 0.2 eV. Each energy had a search for lower electronic states. rev-vdW-DF2's also tested for a magnet, and the other methods have spin only where it found one. Wavenumbers are with the slab held still, so by the reduced mass the stretch of a bond to one of its atoms is too low, by up to about half where that atom is much the lighter. Reactants and products are each at their lowest found, and apart, from runs that aren't among those timed here. Free molecules and solids were relaxed in rev-vdW-DF2 too, in cells and meshes of their own, and each method has one cutoff for them and the slab. Atoms count as bonded within 1.22 times the sum of their covalent radii plus 0.1 Å, and hollows of different stacking aren't told apart.", "search": "The learned potential PET-MAD began 18 scans and 40 guesses with the bonds half made, and refined the lowest, which it also tried at 24 other places. Another learned potential climbed from 32 copies of the lowest tops. DFT tried 4 of the lowest paths, and a lower one may exist. Moves between sites and conformers are taken to be faster than the step. One calculator jumped between all these structures, which is the likely cause of any warning on its trajectory's energy.", "known_errors": ["Against 15 barriers of small molecules on Ru, Rh, Ir and NiAl, derived from measurements (three are those of functionals that match molecular beams, one of them RPBE), the mean absolute error was 0.41 eV (46% of the mean size) in rev-vdW-DF2, 0.50 (55%) in r²SCAN+rVV10, 0.35 (39%) in optB88-vdW and 0.16 (18%) in RPBE. On average rev-vdW-DF2 put the 7 from the gas 0.56 eV (77%) too low, the 5 splittings on the surface 0.29 eV (31%) too low and the 3 recombinations 0.28 eV (22%) too high. In rev-vdW-DF2, 29 differences between them of over 0.2 eV (0.87 on average) were 58% off, and 86% had the right sign. So rev-vdW-DF2 missed our pass mark (0.2 eV and 25%, with differences under 50% off and 85% right in sign). RPBE met it. Trends between faces are barely tested. No measured case had a halogen, a precursor or a large ligand, or was on Mo or a silicide.", "A random 162 steps were searched again on PET-MAD alone, about three times as hard and from another seed. In rev-vdW-DF2 its top was over 0.1 eV lower (about 14% of a typical barrier) in 24, and that much higher in 11. Only 10 of the lower ones were converged saddles that lead to the products, and those were at most 0.5 eV lower.", "As a test of the program alone, VASP made r²SCAN+rVV10 single points on the same structures for 1099 steps of smaller fragments without spin. Its barriers differed from our DFT code's by a mean 0.004 eV (0.6% of their mean size), and by at most 0.03."], "outcome": "The top is a saddle that was converged on DFT's forces, with a negative curvature along its mode. DFT relaxations from its two sides gave the structures before and after it. Those could stop at 0.05 eV/Å, so either may be a shelf and no true minimum.", "top_above_the_reactants_eV": {"rev-vdW-DF2": 0.42, "r²SCAN+rVV10": 0.52, "optB88-vdW": 0.4, "RPBE": 0.5, "range": "0.12 eV, 26% of their mean size (0.12 eV without RPBE)"}, "top_above_the_free_molecule_eV": {"rev-vdW-DF2": -0.14, "r²SCAN+rVV10": -0.15, "optB88-vdW": -0.14, "RPBE": 0.27, "range": "0.42 eV, 240% of their mean size (0.01 eV without RPBE)", "signs": "differ, but only by RPBE's"}, "reaction_energy_eV": {"rev-vdW-DF2": -0.88, "r²SCAN+rVV10": -1.12, "optB88-vdW": -0.96, "RPBE": -0.8, "range": "0.32 eV, 34% of their mean size (0.24 eV without RPBE)", "signs": "agree"}, "rates": {"about": "By transition-state theory, at kT/h over the highest in free energy of the top and the two sides, with no tunnelling, diffusion or count of equivalent paths. Where two fragments meet, a constant is per site, and is to be multiplied by both coverages. The adsorbate's atoms vibrate harmonically on a rigid slab, with imaginary modes and those under 50 cm⁻¹ raised to that, which understates the entropy of what is loosely bound.", "°C": [200, 300, 400], "forward": {"rev-vdW-DF2_zero_point_change_to_the_top_eV": -0.2, "rev-vdW-DF2_prefactor_over_the_top_at_300_°C_per_s": "3.1e+12", "log10_rate_constant_per_s": {"rev-vdW-DF2": [10.1, 10.5, 10.9], "r²SCAN+rVV10": [9.0, 9.7, 10.1], "optB88-vdW": [10.2, 10.6, 11.0], "RPBE": [9.2, 9.8, 10.3], "range": [1.2, 0.9, 0.9], "range_without_RPBE": [1.2, 0.9, 0.9]}}, "backward": {"rev-vdW-DF2_zero_point_change_to_the_top_eV": -0.08, "rev-vdW-DF2_prefactor_over_the_top_at_300_°C_per_s": "9.9e+12", "log10_rate_constant_per_s": {"rev-vdW-DF2": [0.0, 2.3, 4.0], "r²SCAN+rVV10": [-3.6, -0.6, 1.5], "optB88-vdW": [-0.7, 1.7, 3.4], "RPBE": [0.0, 2.3, 4.0], "range": [3.6, 2.9, 2.5], "range_without_RPBE": [3.6, 2.9, 2.5]}}, "from_the_gas": {"about": "Of an ideal gas that is trapped at every collision, and then either leaves or takes this step, on 15 sites a nm².", "collisions_per_site_and_s_at_10_Pa": [19000.0, 17000.0, 16000.0], "log10_chance_per_collision": {"rev-vdW-DF2": [-0.3, -0.6, -0.8], "r²SCAN+rVV10": [-0.3, -0.5, -0.7], "optB88-vdW": [-0.3, -0.6, -0.8], "RPBE": [-4.4, -4.1, -3.8], "range": [4.1, 3.6, 3.1], "range_without_RPBE": [0.0, 0.1, 0.1]}}}, "in_rev-vdW-DF2": {"apart": {"H2O*": "O to 1 Al", "H*": "H to 1 Al and 1 Cu", "OH*": "O to 1 Al and 1 Cu"}, "along_the_path": {"before": {"eV_against_the_top_on_the_structures_mesh": -0.43, "parting_O1–H3_Å": 1.0, "bonded": "O to 1 Al"}, "top": {"eV_against_the_top_on_the_structures_mesh": 0.0, "parting_O1–H3_Å": 1.39, "bonded": "O to 1 Al; H to 1 Cu"}, "after": {"eV_against_the_top_on_the_structures_mesh": -1.21, "parting_O1–H3_Å": 4.66, "bonded": "O to 1 Al and 1 Cu; H to 1 Al and 1 Cu"}}, "at_the_top": {"bonds_to_the_slab_Å": {"O1–Al(s)": [1.86], "H3–Cu(s)": [1.83]}, "own_bonds_Å": {"O1–H2": 0.98}, "bader_charge_e": -0.62, "bader_charges_e": {"O1": -1.31, "H2": 0.56, "H3": 0.13}, "work_function_eV": {"clean": 4.6, "with_it": 4.43}, "d_band_centre_of_the_bonded_atoms_when_clean_eV": -3.3, "largest_move_of_a_slab_atom_Å": 0.69, "wavenumbers_cm-1": "1198i 124 239 317 446 513 680 1010 3627", "structure_Å": "O1 0.00 0.00 1.40; H2 0.35 -0.64 2.05; H3 1.11 0.57 0.80; Al(s) -1.20 -0.59 0.11; Cu(s) 2.62 0.70 -0.23"}}, "notes": ["No barrier was sought between the gas and its adsorbed state."], "run_times": ["a search for a fragment's poses with the learned potential PET-MAD (75 atoms): 125 s on 16 vCPUs (AMD EPYC).", "a search for a step's saddles with the learned potential PET-MAD (75 atoms): 2,156 s on 16 vCPUs (Intel Xeon).", "rev-vdW-DF2 search for a saddle and its ends in our DFT code, with the learned potential PET-MAD choosing the steps, 2 runs (75 atoms): 321 to 1,596 s each on 16 vCPUs (AMD EPYC, Intel Xeon).", "rev-vdW-DF2 relaxation of a slab in our DFT code (72 atoms): 53 s on 16 vCPUs (Intel Xeon).", "rev-vdW-DF2 single point on a slab in our DFT code, with a search for lower electronic states, 3 runs (72 to 75 atoms): 18 to 276 s each on 16 vCPUs (AMD EPYC, Intel Xeon).", "r²SCAN+rVV10 single point on a slab in our DFT code, with a search for lower electronic states, 2 runs (72 to 75 atoms): 152 to 156 s each on 16 vCPUs (AMD EPYC, Intel Xeon).", "optB88-vdW single point on a slab in our DFT code, with a search for lower electronic states, 2 runs (72 to 75 atoms): 28 to 85 s each on 16 vCPUs (AMD EPYC, Intel Xeon).", "RPBE single point on a slab in our DFT code, with a search for lower electronic states, 2 runs (72 to 75 atoms): 21 to 43 s each on 16 vCPUs (AMD EPYC, Intel Xeon).", "searches for saddles and their ends with a learned potential, and not DFT (75 atoms): 17 s on one shared H100.", "rev-vdW-DF2 force constants of an adsorbate by finite differences in our DFT code (75 atoms): 229 s on 16 vCPUs (AMD EPYC)."]}